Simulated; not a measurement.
{"formula": "NaInAs", "space_group": "C2/m", "property": "relaxed structure and formation energy", "method": {"name": "r²SCAN+rVV10", "program": "dft"}, "notes": ["A learned potential took the relaxation's first steps, and DFT finished it. No distortion of lower symmetry was looked for, except any that an order of spins or orbitals brings, so the crystal may be unstable against one.", "The hull is built from a list of measured and predicted phases of these elements, in the same method. Most of those were relaxed by a learned potential and then loosely by DFT, which in a few left the potential's cell as it was.", "The formation energy is relative to bcc Na, fcc In and grey As.", "Our list of phases has no other structure of this formula, so none was compared."], "caution": "Some of these results are doubtful; see the notes after them.", "values": {"formation_energy_eV_per_atom": -0.474, "energy_above_hull_meV_per_atom": 0, "cohesive_energy_eV_per_atom": 2.75, "band_gap_eV": 0.55, "gap_is_direct": false, "least_direct_gap_eV": 0.71, "density_g_per_cm3": 4.45, "volume_Å3_per_atom": 26.46, "magnetic_order": "none", "dimensions_of_bonding": 3, "is_polar": false, "nearest_neighbours_Å": {"In–As": 2.69, "Na–As": 2.96}, "neighbours": {"Na": "4 As (1 at 2.96, 1 at 3.07 and 2 at 3.08 Å) [NaAs₄, with angles of 86, 101, 102 and 130°]", "In": "3 As (2 at 2.69 and 1 at 2.81 Å) and 1 In at 2.80 Å [InAs₃, with angles of 103 and 104°]", "As": "3 In (2 at 2.69 and 1 at 2.81 Å) and 4 Na (1 at 2.96, 1 at 3.07 and 2 at 3.08 Å)"}, "shortest_distances_of_other_pairs_Å": {"Na–In": 3.62, "Na–Na": 3.81}, "lowest_mixture_of_other_formulas": [{"formula": "Na3InAs2", "space_group": "P2_1/c", "share_of_atoms": 0.615, "formation_energy_eV_per_atom": -0.589, "structure_is_from": "the Materials Project"}, {"formula": "InAs", "space_group": "F-43m", "share_of_atoms": 0.256, "formation_energy_eV_per_atom": -0.36, "structure_is_from": "the Materials Project"}, {"formula": "NaIn4", "space_group": "C2/m", "share_of_atoms": 0.128, "formation_energy_eV_per_atom": -0.149, "structure_is_by_analogy": true}], "energy_above_that_mixture_meV_per_atom": 0}, "structure": {"cell": {"a": 10.338, "b": 4.206, "c": 7.444, "beta": 101.14}, "sites": [["Na", "4i", 0.1237, 0, 0.3399], ["In", "4i", 0.3796, 0, 0.0598], ["As", "4i", 0.1789, 0, 0.7451]], "relaxed_in": "r²SCAN+rVV10", "before_relaxation": {"source": "a guess, made by putting other elements into another crystal's structure, and relaxing or resizing it with learned potentials", "space_group": "C2/m", "cell": {"a": 10.386, "b": 4.24, "c": 7.423, "beta": 101.22}, "sites": [["Na", "4i", 0.1231, 0, 0.3359], ["In", "4i", 0.3794, 0, 0.0605], ["As", "4i", 0.1798, 0, 0.7472]]}}, "notes_on_the_results": {"notes": ["With a gap as narrow as this crystal's, r²SCAN+rVV10 can put the wrong valley lowest, as it does in Ge.", "Through its 4 As, Na shares edges with 3 Na and 1 In, and corners with 6 Na (Na–As–Na 86 to 130°) and 10 In. Through its 3 As, In shares edges with 1 Na and 2 In, and corners with 10 Na and 2 In (In–As–In 103°).", "The relaxed crystal is itself among the listed phases, one built by analogy with a form of NaInSb.", "No moments survive from a start with parallel spins.", "The band gap is indirect, from the zone-boundary point k = (1, 0, 0) to a point near k = (0.55, 0, −0.16). The least direct gap lies at a point near k = (0.6, 0, −0.15). Here k is in the reciprocal axes of the conventional cell.", "At its size, the gap in r²SCAN+rVV10 is typically 20 to 40% too narrow, by our tests, and can be under half the real one."], "on_the_method": {"known_error": "On compounds with a large volume per atom in our tests, it missed measured formation enthalpies by 0.06 eV per atom and volumes by 1.7% on average. Its competing phases and elements may have used any of our builds. Put on one zero, their energies agreed within 0.13 meV per atom in nine of ten, but about one magnetic run in fifty ended in another state."}}, "run_times": {"relaxation_and_ground_state": ["The learned potential PET-MAD, first guess at the structure, which DFT may not use (6 atoms): 15 s on 4 vCPUs (AMD EPYC).", "r²SCAN+rVV10 single point, 2 runs (6 atoms): 11 s (60 k-points, spin-polarised) and 13 s (240 k-points) on 4 vCPUs (Intel Xeon).", "r²SCAN+rVV10 relaxation (6 atoms, 120 k-points, 7 steps): 10 s on 16 vCPUs (Intel Xeon).", "r²SCAN+rVV10 single point with band energies (6 atoms, 162 k-points, bands at 235 k-points): 6 s on 16 vCPUs (Intel Xeon).", "r²SCAN+rVV10 single point with band energies, 4 runs (6 atoms, 162 k-points): from 7 s (bands at 11 k-points) to 13 s (bands at 34 k-points) on 4 vCPUs (Intel Xeon), summing to 42 s.", "Together these used 9.7 vCPU-minutes."]}}